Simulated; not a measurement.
{"property": "XPS core-level shifts at a defect", "host": "wurtzite GaN", "formula": "GaN", "space_group": "P6_3mc", "defect": "a vacancy of Ga next to a vacancy of N", "symbol": "v_Ga–v_N(-2)", "charge": -2, "series": ["Core-level shifts of the host's atoms around native defects in wurtzite GaN"], "method": "Every value is calculated by DFT, and not measured, in the plane-wave PAW program VASP 6.6.1. The cell has 156 sites, on a lattice from r²SCAN in our DFT code, with one mean-value k-point, a cutoff of 410 eV, a finer grid for the density than usual and the PAW files Ga_d_GW and N. The start is the lowest state of this charge in an earlier search of many sites, shapes and spins, in r²SCAN and HSE06. Its relaxation is in the meta-GGA r²SCAN, as a closed shell. That state's bonds, charges and core levels are used to choose at most three atoms, within 5.5 Å of the defect. On that structure, r²SCAN, the screened hybrid HSE06 and the GGA PBEsol give each one's binding energy as the difference of two total energies (ΔSCF), without and with a whole core hole. Its electron leaves the cell, the valence electrons relax, and the atoms and the other core electrons are held. The hole has no spin, and there is no spin–orbit coupling. Such an energy holds a constant of the PAW file, so only its shift is given, from a reference in the same supercell. Our own code aligns each cell with the perfect one by its far atoms' core levels, and takes out the potential of a charged defect's images, as Kumagai and Oba's point charges (Phys. Rev. B 89, 195205) in the crystal's calculated static permittivity. Bader charges are from critic2, with the smooth valence density summed in the whole density's basins, so they can differ from all-electron ones. The warm-ups start from neutral atoms' density, which in a charged cell draws a harmless warning from VASP's mixer (BRMIX).", "definitions": "A positive shift is to a higher binding energy. It's that between two peaks of one sample, with one Fermi level, in the limit of few defects. A defect that moves the Fermi level also moves all the peaks together, which isn't counted. A charged defect's own potential is counted, with no screening by free carriers or by a nearby defect of the other sign. The initial-state part is from the Kohn–Sham core level in the ground state, and the screening part is the rest, which is negative where the electrons screen the hole better than at the reference. The final state is the one that an SCF with a closed shell reached, and there are no satellites, widths or intensities. Few atoms lie beside a dilute defect, so a shift doesn't show that its peak could be seen. A small v is a vacancy.", "lab_check": "This method missed its lab check, whose mark was a mean miss of 25%. On 36 shifts of a host's atom with one or two known bonds changed, r²SCAN's mean miss was 0.63 eV, or 56% of the measured shifts' mean size (59% in HSE06 and 52% in PBEsol). Of the 34 that were measured at 0.3 eV or more, it gave 33 the right sign and 1 almost no shift, but it gave the smaller shift of Si–H in silicon the wrong sign. All are lines of O, C, Si, Ge or As, so no metal's line was checked, and none was measured at a lone defect in a bulk crystal. They are of the same bond at a surface, at an interface or in a film, where its strain, screening and charge differ. Our shift was too large in 13 of the 14 where our defect was charged (mostly O–H), and too small in 15 of the 22 where it was neutral. On 6 shifts between two forms of a guest, mostly in heavily doped or implanted samples, r²SCAN's mean miss was 2.55 eV (89%), with every sign right. Most of that miss is from two shifts in SiO₂ between forms of opposite charge, which it made about 2.5 times too large.", "known_error": "In our tests in r²SCAN, a cell about twice as large moved 35 shifts at 16 charged defects by a mean 0.02 eV (1.5% of their mean size) and at most 0.08, and 12 shifts at 6 neutral ones by a mean 0.04 eV (6%) and at most 0.15, at a deep defect in silicon. A cutoff of 600 eV with harder PAW files for the light elements moved 20 shifts by a mean 0.01 eV (0.7%). Like atoms' core levels in the perfect cells differ by up to 0.04 eV, and mostly by under 0.01, so a shift of under 0.1 eV means little. Searching 61 defects again, with three times the random moves, found a lower state at 7 of their 183 stable charges (4%).", "notes": ["Any electrons in the empty site are counted in its neighbours' Bader charges, and can be shared out unevenly among like atoms, so only their sum is reliable."], "lines": [{"line": "Ga 2p", "atom": "Ga3", "which": "the Ga whose bonds the defect changes most, or one of several such, which is on or near a site of its own, 1.8 Å from the nearest part of the defect", "neighbours_in_r²SCAN": "3 N at 1.96 to 1.99 Å", "Bader_charge_in_r²SCAN_e": 1.21, "against": "the line of Ga in the perfect crystal", "shift_eV": {"r²SCAN": -0.49, "HSE06": -0.44, "PBEsol": -0.51}, "agreement_between_methods": "The three methods agree on the sign. They span 0.07 eV, or 15% of their mean size.", "parts_in_r²SCAN_eV": {"initial_state": -0.14, "screening": -0.35}, "alignment_and_images_included_in_r²SCAN_eV": -0.78, "reference_sites_in_r²SCAN": [{"neighbours": "4 N at 1.95 Å", "Bader_charge_e": 1.61}]}, {"line": "N 1s", "atom": "N5", "which": "the N whose bonds the defect changes most, or one of several such, which is on or near a site of its own, 2.1 Å from the nearest part of the defect", "neighbours_in_r²SCAN": "3 Ga at 1.85 to 1.86 Å", "Bader_charge_in_r²SCAN_e": -1.58, "against": "the line of N in the perfect crystal", "shift_eV": {"r²SCAN": -2.16, "HSE06": -2.23, "PBEsol": -2.1}, "agreement_between_methods": "The three methods agree on the sign. They span 0.13 eV, or 6% of their mean size.", "parts_in_r²SCAN_eV": {"initial_state": -2.17, "screening": 0.01}, "alignment_and_images_included_in_r²SCAN_eV": -0.77, "reference_sites_in_r²SCAN": [{"neighbours": "4 Ga at 1.95 Å", "Bader_charge_e": -1.61}]}, {"line": "Ga 2p", "atom": "Ga9", "which": "of the Ga at and around the defect, the one with the largest initial-state shift, which is on or near a site of its own, 3.1 Å from the nearest part of the defect", "neighbours_in_r²SCAN": "4 N at 1.86 to 1.99 Å", "Bader_charge_in_r²SCAN_e": 1.61, "against": "the line of Ga in the perfect crystal", "shift_eV": {"r²SCAN": -1.12, "HSE06": -1.14, "PBEsol": -1.08}, "agreement_between_methods": "The three methods agree on the sign. They span 0.06 eV, or 5% of their mean size.", "parts_in_r²SCAN_eV": {"initial_state": -1.11, "screening": -0.01}, "alignment_and_images_included_in_r²SCAN_eV": -0.75, "reference_sites_in_r²SCAN": [{"neighbours": "4 N at 1.95 Å", "Bader_charge_e": 1.61}]}], "structure_in_r²SCAN": {"shape": "A 4-fold site of Ga is empty. A 4-fold site of N is empty. The two empty sites are 1.95 Å apart.", "largest_force_eV_per_Å": 0.04, "triplet_above_the_closed_shell_at_this_structure_and_k_point_eV": 2.3, "nearest_and_most_shifted_atoms": {"columns": "atom, x, y and z (Å from the defect's middle), Bader charge (e), and initial-state shift (eV; Ga 2p and N 1s) from its own site in the perfect crystal, or for one of the defect's own atoms from its reference", "rows": ["Ga1 1.482 -0.861 1.579 +1.21 -0.13", "Ga2 -0.002 1.714 1.584 +1.22 -0.12", "Ga3 -1.488 -0.859 1.583 +1.21 -0.14", "N4 0.001 1.967 -1.642 -1.58 -2.17", "N5 -1.708 -0.984 -1.643 -1.58 -2.17", "N6 1.708 -0.986 -1.642 -1.58 -2.17", "Ga7 1.573 -0.906 -3.499 +1.61 -1.10", "Ga8 -0.002 1.815 -3.499 +1.61 -1.10", "Ga9 -1.577 -0.909 -3.500 +1.61 -1.11", "Ga10 -1.559 2.718 -0.993 +1.61 -1.09", "Ga11 1.561 2.719 -0.992 +1.61 -1.09", "Ga12 -1.579 -2.710 -0.994 +1.61 -1.10", "N13 3.139 0.001 0.983 -1.60 -0.54", "N14 1.573 2.718 0.983 -1.60 -0.54", "Ga15 -3.140 -0.013 -0.994 +1.61 -1.09", "Ga16 3.141 -0.015 -0.992 +1.61 -1.09", "Ga17 1.582 -2.714 -0.994 +1.61 -1.09"]}, "primitive_cell_Å": ["3.1839 0.0000 0.0000", "-1.5920 2.7574 0.0000", "0.0000 0.0000 5.1846"], "supercell_matrix": [[3, -1, 1], [-2, -3, 2], [1, -2, -2]], "nearest_image_Å": 12.6}, "run_times": ["r²SCAN relaxation in VASP, with core levels and a triplet's single point (154 atoms): 1,523 s on 16 vCPUs (AMD EPYC).", "r²SCAN relaxation of the perfect cell in VASP, with core levels (156 atoms): 701 s on 16 vCPUs (AMD EPYC).", "r²SCAN single point in VASP, and its Bader charges in critic2, 2 runs (154 to 156 atoms): 605 to 669 s each on 16 vCPUs (AMD EPYC).", "r²SCAN single points without a core hole and with each, in VASP, from a semilocal warm-up, 3 runs (154 to 156 atoms): 970 to 1,660 s each on 16 vCPUs (AMD EPYC).", "HSE06 single point without a core hole, in VASP, from a semilocal warm-up, 2 runs (154 to 156 atoms): 3,015 to 3,483 s each on 16 vCPUs (AMD EPYC).", "HSE06 single point with a core hole, in VASP, from a semilocal warm-up, 5 runs (154 to 156 atoms): 1,786 to 3,512 s each on 16 vCPUs (AMD EPYC, Intel Xeon).", "PBEsol single points without a core hole and with each, in VASP, from a semilocal warm-up, 3 runs (154 to 156 atoms): 486 to 1,272 s each on 16 vCPUs (AMD EPYC).", "PBEsol single point without a core hole, in VASP, from a semilocal warm-up (156 atoms): 181 s on 16 vCPUs (Intel Xeon)."]}